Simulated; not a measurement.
{"formula": "Mn3Pd12Ag", "space_group": "P4/mmm", "property": "magnetic ground state among collinear orders", "method": {"name": "r²SCAN", "program": "dft", "known_error": "On metals of V to Ni other than oxides and halides in our tests, it told rightly whether a magnet has a net moment or is an antiferromagnet in 82 of 96, made strong magnets' net moments 14% too large on average, and gave moments to 13 of 22 that have no magnetic order. Its competing phases and elements may have used any of our builds. Put on one zero, their energies agreed within 0.13 meV per atom in nine of ten, but about one magnetic run in fifty ended in another state."}, "notes": ["The moments are spins alone, and a site's is that within a sphere whose radius is about 0.4 of its atom's shortest bond.", "A label such as Mn1 counts that element's sites, in the structure's order.", "Plain r²SCAN's moments in the antiferromagnetic metals that we tested were about right where the measured ones are large, but 1 to 2 μB too high where those are about 2 μB or less. Plain r²SCAN also gives moments, small or large, to many metals that have no magnetic order."], "caution": "Some of these results are doubtful; see the notes after them.", "values": {"magnetic_order": "antiferromagnetic", "kind_of_order_is_decided_in_this_method": false, "net_moment_μB_per_formula_unit": 0.0, "site_moments_μB": {"Mn1": [4.2, -4.2], "Mn2": [4.18, -4.18], "Pd1": [0.25, -0.25], "Pd3": [0.27, -0.27], "Pd4": [0.27, -0.27], "Pd5": [0.18, -0.18]}, "list_of_orders": [{"order": "the ground state's order (spins opposed in none of the Mn1–Mn2 pairs at 3.90 Å, none of the Mn1–Mn1 pairs at 3.91 Å and all of the Mn2–Mn2 pairs at 7.90 Å)", "energy_meV_per_magnetic_atom": -11.4}, {"order": "spins opposed in half of the Mn1–Mn2 pairs at 3.90 Å, none of the Mn1–Mn1 pairs at 3.91 Å and all of the Mn2–Mn2 pairs at 7.90 Å", "energy_meV_per_magnetic_atom": -6.2}, {"order": "parallel spins", "energy_meV_per_magnetic_atom": 0}, {"order": "spins opposed in all of the Mn1–Mn2 pairs at 3.90 Å, none of the Mn1–Mn1 pairs at 3.91 Å and all of the Mn2–Mn2 pairs at 7.90 Å", "energy_meV_per_magnetic_atom": 11.5}]}, "structure": {"cell": {"a": 3.913, "c": 15.688}, "sites": [["Mn", "1a", 0, 0, 0], ["Mn", "2g", 0, 0, 0.2483], ["Pd", "1c", 0.5, 0.5, 0], ["Pd", "1d", 0.5, 0.5, 0.5], ["Pd", "2h", 0.5, 0.5, 0.2476], ["Pd", "4i", 0, 0.5, 0.124], ["Pd", "4i", 0, 0.5, 0.3709], ["Ag", "1b", 0, 0, 0.5]], "relaxed_in": "r²SCAN", "starting_structure": "a calculated one from the Alexandria database"}, "ground_state": {"method": "r²SCAN", "program": "dft", "energy_above_hull_meV_per_atom": 8}, "notes_on_the_results": {"notes": ["By their coarse meshes of k-points, the list's energies can be several meV off.", "The magnetic order is undecided, since the lowest states are too close to rank with confidence. One of them has a net moment of 15.8 μB per formula unit, and the values are for another. Spins are parallel out to 7.83 Å, and opposed in all of the Mn2–Mn2 pairs at 7.90 Å and in none at 8.72 Å. The spins form (001) layers 3.9 to 7.9 Å apart, three up and three down.", "This is the lowest state found from 13 collinear starts. The list's distances and energies, per Mn, are from rougher runs with fewer k-points, on the structure relaxed from parallel spins. With the full k-points, and relaxed only where that promised a gain, this state lies 1.5 meV per Mn below parallel spins. Relaxing this order promised next to no gain, so its structure is the one to which the parallel start relaxed. The list leaves out further states, from +23 up."]}}